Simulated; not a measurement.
{"formula": "As4S3", "space_group": "Pnma", "property": "relaxed structure and ground state", "method": {"name": "rVV10", "program": "VASP 6.6.1", "in_general": "The crystal is relaxed with density functional theory in VASP, a plane-wave PAW code, using rVV10, a nonlocal van der Waals functional, with spin. DFT starts from a learned potential's guess (PET-MAD or PET-OMat) where that lies near the starting structure, and from the starting structure too where the guess goes far. A few collinear magnetic orders are tried wherever a moment survives, and the relaxation keeps the starting symmetry unless such an order lowers it. All this is at 0 K, for perfectly ordered crystals, without zero-point energy, spin–orbit coupling or a Hubbard U. VASP gives the energies, forces and stresses, and our own optimiser moves the atoms and the cell, with the stress corrected for the finite cutoff.", "caveats": ["Another known form has the same space group, so a measurement may be of that."]}, "values": {"volume_Å3_per_atom": 26.29, "density_g_per_cm3": 3.57, "formation_energy_eV_per_atom": -0.1, "band_gap_eV": 1.65, "least_direct_gap_eV": 1.66, "magnetic_order": "none"}, "structure": {"cell": {"a": 8.967, "b": 8.047, "c": 10.201}, "sites": [["As", "4c", 0.037, 0.25, 0.072], ["As", "4c", 0.1578, 0.25, 0.5625], ["As", "8d", 0.1382, 0.5903, 0.7766], ["S", "4c", 0.407, 0.25, 0.6184], ["S", "8d", 0.167, 0.0356, 0.4128]], "relaxed_in": "rVV10", "starting_structure": "a measured one from the Crystallography Open Database", "before_relaxation": {"space_group": "Pnma", "cell": {"a": 9.12, "b": 7.99, "c": 10.1}, "sites": [["As", "4c", 0.0188, 0.25, 0.0697], ["As", "4c", 0.1575, 0.25, 0.5587], ["As", "8d", 0.1466, 0.5966, 0.7838], ["S", "4c", 0.3921, 0.25, 0.617], ["S", "8d", 0.1674, 0.0402, 0.4149]]}}, "measured": ["Measured at an unlisted temperature: a = 9.120 Å, b = 7.990 Å and c = 10.100 Å (Journal of the Chemical Society A: Inorganic, Physical, Theoretical, page 1800, 1970; COD 9012835). The relaxed volume is the same. In the measured cell, the relaxed fractional coordinates put every atom within 0.17 Å of its measured place. One As atom's 2 nearest As in the measured crystal lie at a mean of 2.45 Å, and in the relaxed one the same atoms lie at a mean of 2.56 Å. One As atom's 3 nearest S in the measured crystal lie at a mean of 2.22 Å, and in the relaxed one the same atoms lie at a mean of 2.31 Å. Either the calculation or the measurement may be at fault, since published coordinates are often much less sure than the cell."], "notes_on_the_results": {"notes": ["Relaxed As₄S₃: space group Pnma, 28 atoms in the primitive cell, 26.29 Å³ per atom, 3.57 g/cm³", "Neighbours: As1 has 1 S at 2.27 Å and 2 As at 2.55 Å. As2 has 3 S at 2.31 Å [AsS₃ trigonal pyramid]. As3 has 1 S at 2.27 Å and 2 As at 2.55 and 2.57 Å. S1 has 2 As at 2.27 and 2.31 Å (107° apart). S2 has 2 As at 2.27 and 2.31 Å (107° apart).", "The strongest bonds, judged by their lengths, form separate As₄S₃ groups, and the shortest contact between those is As–S at 3.38 Å.", "DFT ends in this structure both from the starting structure and from a learned potential's guess.", "Formation energy: −0.100 eV per atom, from grey As (space group R-3m) and orthorhombic S₈ (space group Fddd).", "Magnetism: no moments survive from a start with parallel spins.", "Band gap (rVV10): 1.65 eV, indirect, from a point near k = (0, 0.1, 0) to Γ. At their nearest, the two edges' k-points lie 0.08 Å⁻¹ apart. The least direct gap is 1.66 eV, at Γ. Here k is in the reciprocal axes of the conventional cell."]}, "run_times": {"this_calculation": ["VASP, rVV10 single point, 2 runs (28 atoms, 8 k-points, spin-polarised, light settings): 1.8 to 2.4 min each on 32 vCPUs (AMD EPYC).", "The learned potential PET-OMat, finite-difference Hessian to precondition DFT's relaxation, 4 runs (28 atoms): 8 to 12 s each on 4 vCPUs (AMD EPYC), summing to 43 s.", "VASP, rVV10 relaxation, 4 runs (28 atoms): from 5.6 min (8 k-points, 4 steps) to 15 min (8 k-points, 10 steps) on 32 vCPUs (AMD EPYC), summing to 37 min.", "VASP, rVV10 single point with band energies (28 atoms, 3×3×3 k-mesh, bands at 58 k-points): 7.7 min on 32 vCPUs (AMD EPYC).", "Together these used 26 vCPU-hours."]}}